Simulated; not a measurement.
{"formula": "CoF2", "space_group": "P4_2/mnm", "property": "the elastic constants, and the bulk, shear and Young's moduli", "method": {"name": "small strains, starting from the crystal as relaxed in LAK", "program": "VASP 6.6.1", "run_in": "LAK", "as_run": ["VASP strained the relaxed crystal, in LAK."], "in_general": "The cell is strained slightly along each independent direction, its atoms are relaxed, and the elastic constants are read from the stresses, in the ground state's own method and magnetic order. The moduli are Hill's means for a dense polycrystal at 0 K. They say how a perfect crystal gives at first, and nothing of when it yields or breaks. Our DFT code, VASP or ABINIT gives the forces and stresses, and our own scripts fit the constants to them. Outside our DFT code they also relax the atoms, and they correct VASP's stress for its cutoff."}, "notes": ["VASP strained the relaxed crystal, in LAK."], "caution": "Some of these results are doubtful; see the notes after them.", "structure": {"cell": {"a": 4.697, "c": 3.222}, "sites": [["Co", "2a", 0, 0, 0], ["F", "4f", 0.3038, 0.3038, 0]], "relaxed_in": "LAK", "starting_structure": "a measured one from the Crystallography Open Database"}, "values": {"bulk_modulus_in_GPa": 117, "shear_modulus_in_GPa": 39, "Young's_modulus_in_GPa": 104}, "notes_on_the_results": {"notes": ["Elastic constants in GPa (atoms relaxed under strains of about 1%, x along a and y in the plane of a and b): C₁₁ = 138, C₁₂ = 108, C₁₃ = 92.4, C₃₃ = 207, C₄₄ = 35.3, C₆₆ = 90.0.", "A polycrystal, by Hill's mean: bulk modulus 117 GPa, shear modulus 38.5 GPa, Young's modulus 104 GPa, Poisson's ratio 0.35. The crystal is so anisotropic that the mean is only a rough guide, since Reuss's and Voigt's bounds put the shear modulus between 32.2 and 44.8 GPa."]}, "run_times": {"this_calculation": ["The learned potential PET-OMat, finite-difference Hessian to precondition DFT's relaxation, 5 runs (6 atoms): 10 to 11 s each on 4 vCPUs (AMD EPYC), summing to 54 s.", "VASP, LAK relaxation in a fixed cell for the elastic constants, 5 runs (6 atoms, 250 k-points, spin-polarised): from 99 s (2 steps) to 16 min (4 steps) on 16 vCPUs, summing to 35 min.", "Together these used 9.5 vCPU-hours."]}}